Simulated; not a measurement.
{"series": "Defects on Si's site in β-Si3N4, at a charge of −1, as scatterers of heat", "what_changes": "the guest", "about": "These values are gathered from the members' own records, and the series may have further members that aren't given here. A pair of members is compared in the methods that have both. The methods disagree on it if two put it in opposite orders, each by more than any stated margin, and it's otherwise too close to tell if one is within that margin. Signs are counted likewise. A percentage is null where the mean size is within the margin. Agreement between methods doesn't show that they're right.", "quantities": [{"quantity": "the thermal resistivity that 1e20 defects per cm³ add at 300 K, in m K/kW", "methods_and_checks": ["Each value is from VASP's force constants in that method, our T-matrix for one defect, and phono3py's Boltzmann equation, with our own sum over the three lowest branches. HSE06 and PBEsol take part of their force constants from r²SCAN, so the three aren't independent. Scattering by free carriers is left out, and for dopants that give them the measured added resistivity is typically four times r²SCAN's. For other impurities r²SCAN's is typically off by a factor of 1.6, either way. Both missed our pass mark of 1.5. Defects nearly always lower the conductivity, so the tally of signs says little here."], "members": [{"member": "B", "note": "Our conductivity of pure β-Si3N4 is 1.5 to 2 times the measured one.", "r²SCAN": 0.951, "HSE06": 0.996, "PBEsol": 1.15}, {"member": "Al", "note": "Our conductivity of pure β-Si3N4 is 1.5 to 2 times the measured one.", "r²SCAN": 1.18, "HSE06": 1.24, "PBEsol": 1.49}, {"member": "P", "note": "In r²SCAN the guest has moved 1.4 Å off the site of the Si that it replaces, so it isn't a plain substitution, and is more like an interstitial beside a vacancy. Our conductivity of pure β-Si3N4 is 1.5 to 2 times the measured one.", "r²SCAN": 3.75, "HSE06": 3.82, "PBEsol": 4.52}, {"member": "Sc", "note": "Our conductivity of pure β-Si3N4 is 1.5 to 2 times the measured one.", "r²SCAN": 7.04, "HSE06": 6.96, "PBEsol": 8.16}, {"member": "V", "note": "Our conductivity of pure β-Si3N4 is 1.5 to 2 times the measured one.", "r²SCAN": 6.57, "HSE06": 6.47, "PBEsol": 8.07}, {"member": "Fe", "note": "Our conductivity of pure β-Si3N4 is 1.5 to 2 times the measured one.", "r²SCAN": 5.4, "HSE06": 5.38, "PBEsol": 6.34}, {"member": "Ga", "note": "Our conductivity of pure β-Si3N4 is 1.5 to 2 times the measured one.", "r²SCAN": 5.49, "HSE06": 5.48, "PBEsol": 6.33}, {"member": "As", "note": "In r²SCAN the guest has moved 1.5 Å off the site of the Si that it replaces, so it isn't a plain substitution, and is more like an interstitial beside a vacancy. Our conductivity of pure β-Si3N4 is 1.5 to 2 times the measured one.", "r²SCAN": 6.82, "HSE06": 6.86, "PBEsol": 8.09}, {"member": "Y", "note": "Our conductivity of pure β-Si3N4 is 1.5 to 2 times the measured one.", "r²SCAN": 11.7, "HSE06": 11.5, "PBEsol": 13.4}, {"member": "In", "note": "Our conductivity of pure β-Si3N4 is 1.5 to 2 times the measured one.", "r²SCAN": 9.85, "HSE06": 9.76, "PBEsol": 11.4}, {"member": "Sb", "note": "In r²SCAN the guest has moved 1.7 Å off the site of the Si that it replaces, so it isn't a plain substitution, and is more like an interstitial beside a vacancy. Our conductivity of pure β-Si3N4 is 1.5 to 2 times the measured one.", "r²SCAN": 9.66, "HSE06": 9.69, "PBEsol": 11.2}, {"member": "La", "note": "In r²SCAN the guest has moved 2.2 Å off the site of the Si that it replaces, so it isn't a plain substitution, and is more like an interstitial beside a vacancy. Our conductivity of pure β-Si3N4 is 1.5 to 2 times the measured one.", "r²SCAN": 11.7, "HSE06": 11.7, "PBEsol": 13.4}, {"member": "Er", "note": "Our conductivity of pure β-Si3N4 is 1.5 to 2 times the measured one.", "r²SCAN": 13.0, "HSE06": 12.9, "PBEsol": 15.0}, {"member": "Bi", "note": "In r²SCAN the guest has moved 1.9 Å off the site of the Si that it replaces, so it isn't a plain substitution, and is more like an interstitial beside a vacancy. Our conductivity of pure β-Si3N4 is 1.5 to 2 times the measured one.", "r²SCAN": 12.7, "HSE06": 12.7, "PBEsol": 14.4}], "agreement": {"all methods": {"on_each_member's_sign": {"agree": 14, "disagree": 0}, "on_each_pair's_order": {"agree": 89, "disagree": 1, "too_close_to_tell": 1}}, "HSE06 against r²SCAN": {"on_each_member's_sign": {"agree": 14, "disagree": 0}, "on_each_pair's_order": {"agree": 90, "disagree": 0, "too_close_to_tell": 1}, "mean_difference": -0.0254, "mean_absolute_difference_as_percent_of_the_mean_size": 0.8, "mean_absolute_difference_in_changes_between_members_as_percent_of_their_mean_size": 1.9}, "PBEsol against r²SCAN": {"on_each_member's_sign": {"agree": 14, "disagree": 0}, "on_each_pair's_order": {"agree": 89, "disagree": 1, "too_close_to_tell": 1}, "mean_difference": 1.22, "mean_absolute_difference_as_percent_of_the_mean_size": 16.2, "mean_absolute_difference_in_changes_between_members_as_percent_of_their_mean_size": 13.4}}}, {"quantity": "the fall in the conductivity, as a mean over directions, at 300 K with 1e20 defects per cm³, in per cent", "methods_and_checks": ["Each value is from VASP's force constants in that method, our T-matrix for one defect, and phono3py's Boltzmann equation, with our own sum over the three lowest branches. HSE06 and PBEsol take part of their force constants from r²SCAN, so the three aren't independent. Scattering by free carriers is left out, and for dopants that give them the measured added resistivity is typically four times r²SCAN's. For other impurities r²SCAN's is typically off by a factor of 1.6, either way. Both missed our pass mark of 1.5. Defects nearly always lower the conductivity, so the tally of signs says little here."], "members": [{"member": "B", "note": "Our conductivity of pure β-Si3N4 is 1.5 to 2 times the measured one.", "r²SCAN": 16.5, "HSE06": 17.1, "PBEsol": 15.9}, {"member": "Al", "note": "Our conductivity of pure β-Si3N4 is 1.5 to 2 times the measured one.", "r²SCAN": 19.7, "HSE06": 20.4, "PBEsol": 19.7}, {"member": "P", "note": "In r²SCAN the guest has moved 1.4 Å off the site of the Si that it replaces, so it isn't a plain substitution, and is more like an interstitial beside a vacancy. Our conductivity of pure β-Si3N4 is 1.5 to 2 times the measured one.", "r²SCAN": 43.8, "HSE06": 44.2, "PBEsol": 42.7}, {"member": "Sc", "note": "Our conductivity of pure β-Si3N4 is 1.5 to 2 times the measured one.", "r²SCAN": 59.4, "HSE06": 59.1, "PBEsol": 57.3}, {"member": "V", "note": "Our conductivity of pure β-Si3N4 is 1.5 to 2 times the measured one.", "r²SCAN": 57.8, "HSE06": 57.3, "PBEsol": 57.1}, {"member": "Fe", "note": "Our conductivity of pure β-Si3N4 is 1.5 to 2 times the measured one.", "r²SCAN": 52.9, "HSE06": 52.7, "PBEsol": 51.1}, {"member": "Ga", "note": "Our conductivity of pure β-Si3N4 is 1.5 to 2 times the measured one.", "r²SCAN": 53.3, "HSE06": 53.2, "PBEsol": 51.1}, {"member": "As", "note": "In r²SCAN the guest has moved 1.5 Å off the site of the Si that it replaces, so it isn't a plain substitution, and is more like an interstitial beside a vacancy. Our conductivity of pure β-Si3N4 is 1.5 to 2 times the measured one.", "r²SCAN": 58.6, "HSE06": 58.7, "PBEsol": 57.1}, {"member": "Y", "note": "Our conductivity of pure β-Si3N4 is 1.5 to 2 times the measured one.", "r²SCAN": 70.9, "HSE06": 70.5, "PBEsol": 68.9}, {"member": "In", "note": "Our conductivity of pure β-Si3N4 is 1.5 to 2 times the measured one.", "r²SCAN": 67.2, "HSE06": 66.9, "PBEsol": 65.3}, {"member": "Sb", "note": "In r²SCAN the guest has moved 1.7 Å off the site of the Si that it replaces, so it isn't a plain substitution, and is more like an interstitial beside a vacancy. Our conductivity of pure β-Si3N4 is 1.5 to 2 times the measured one.", "r²SCAN": 66.8, "HSE06": 66.8, "PBEsol": 64.9}, {"member": "La", "note": "In r²SCAN the guest has moved 2.2 Å off the site of the Si that it replaces, so it isn't a plain substitution, and is more like an interstitial beside a vacancy. Our conductivity of pure β-Si3N4 is 1.5 to 2 times the measured one.", "r²SCAN": 70.8, "HSE06": 70.8, "PBEsol": 68.8}, {"member": "Er", "note": "Our conductivity of pure β-Si3N4 is 1.5 to 2 times the measured one.", "r²SCAN": 73.1, "HSE06": 72.8, "PBEsol": 71.1}, {"member": "Bi", "note": "In r²SCAN the guest has moved 1.9 Å off the site of the Si that it replaces, so it isn't a plain substitution, and is more like an interstitial beside a vacancy. Our conductivity of pure β-Si3N4 is 1.5 to 2 times the measured one.", "r²SCAN": 72.6, "HSE06": 72.5, "PBEsol": 70.4}], "agreement": {"margin": 1.0, "all methods": {"on_each_member's_sign": {"agree": 14, "disagree": 0}, "on_each_pair's_order": {"agree": 84, "disagree": 0, "too_close_to_tell": 7}}, "HSE06 against r²SCAN": {"on_each_member's_sign": {"agree": 14, "disagree": 0}, "on_each_pair's_order": {"agree": 85, "disagree": 0, "too_close_to_tell": 6}, "mean_difference": -0.0286, "mean_absolute_difference_as_percent_of_the_mean_size": 0.5, "mean_absolute_difference_in_changes_between_members_as_percent_of_their_mean_size": 2.1}, "PBEsol against r²SCAN": {"on_each_member's_sign": {"agree": 14, "disagree": 0}, "on_each_pair's_order": {"agree": 84, "disagree": 0, "too_close_to_tell": 7}, "mean_difference": -1.57, "mean_absolute_difference_as_percent_of_the_mean_size": 2.8, "mean_absolute_difference_in_changes_between_members_as_percent_of_their_mean_size": 3.8}}}, {"quantity": "the guest's mean stiffness against being moved alone, as a change in per cent from that of the atom that it replaces", "methods_and_checks": ["Each value is from VASP's force constants in that method, our T-matrix for one defect, and phono3py's Boltzmann equation, with our own sum over the three lowest branches. HSE06 and PBEsol take part of their force constants from r²SCAN, so the three aren't independent. Scattering by free carriers is left out, and for dopants that give them the measured added resistivity is typically four times r²SCAN's. For other impurities r²SCAN's is typically off by a factor of 1.6, either way. Both missed our pass mark of 1.5."], "members": [{"member": "B", "note": "Our conductivity of pure β-Si3N4 is 1.5 to 2 times the measured one.", "r²SCAN": -45.0, "HSE06": -42.0, "PBEsol": -41.0}, {"member": "Al", "note": "Our conductivity of pure β-Si3N4 is 1.5 to 2 times the measured one.", "r²SCAN": -26.0, "HSE06": -28.0, "PBEsol": -27.0}, {"member": "P", "note": "In r²SCAN the guest has moved 1.4 Å off the site of the Si that it replaces, so it isn't a plain substitution, and is more like an interstitial beside a vacancy. Our conductivity of pure β-Si3N4 is 1.5 to 2 times the measured one.", "r²SCAN": -32.0, "HSE06": -29.0, "PBEsol": -33.0}, {"member": "Sc", "note": "Our conductivity of pure β-Si3N4 is 1.5 to 2 times the measured one.", "r²SCAN": -30.0, "HSE06": -31.0, "PBEsol": -30.0}, {"member": "V", "note": "Our conductivity of pure β-Si3N4 is 1.5 to 2 times the measured one.", "r²SCAN": -32.0, "HSE06": -32.0, "PBEsol": -31.0}, {"member": "Fe", "note": "Our conductivity of pure β-Si3N4 is 1.5 to 2 times the measured one.", "r²SCAN": -35.0, "HSE06": -34.0, "PBEsol": -36.0}, {"member": "Ga", "note": "Our conductivity of pure β-Si3N4 is 1.5 to 2 times the measured one.", "r²SCAN": -32.0, "HSE06": -34.0, "PBEsol": -33.0}, {"member": "As", "note": "In r²SCAN the guest has moved 1.5 Å off the site of the Si that it replaces, so it isn't a plain substitution, and is more like an interstitial beside a vacancy. Our conductivity of pure β-Si3N4 is 1.5 to 2 times the measured one.", "r²SCAN": -38.0, "HSE06": -36.0, "PBEsol": -40.0}, {"member": "Y", "note": "Our conductivity of pure β-Si3N4 is 1.5 to 2 times the measured one.", "r²SCAN": -29.0, "HSE06": -30.0, "PBEsol": -29.0}, {"member": "In", "note": "Our conductivity of pure β-Si3N4 is 1.5 to 2 times the measured one.", "r²SCAN": -31.0, "HSE06": -32.0, "PBEsol": -32.0}, {"member": "Sb", "note": "In r²SCAN the guest has moved 1.7 Å off the site of the Si that it replaces, so it isn't a plain substitution, and is more like an interstitial beside a vacancy. Our conductivity of pure β-Si3N4 is 1.5 to 2 times the measured one.", "r²SCAN": -38.0, "HSE06": -37.0, "PBEsol": -40.0}, {"member": "La", "note": "In r²SCAN the guest has moved 2.2 Å off the site of the Si that it replaces, so it isn't a plain substitution, and is more like an interstitial beside a vacancy. Our conductivity of pure β-Si3N4 is 1.5 to 2 times the measured one.", "r²SCAN": -52.0, "HSE06": -53.0, "PBEsol": -53.0}, {"member": "Er", "note": "Our conductivity of pure β-Si3N4 is 1.5 to 2 times the measured one.", "r²SCAN": -24.0, "HSE06": -24.0, "PBEsol": -23.0}, {"member": "Bi", "note": "In r²SCAN the guest has moved 1.9 Å off the site of the Si that it replaces, so it isn't a plain substitution, and is more like an interstitial beside a vacancy. Our conductivity of pure β-Si3N4 is 1.5 to 2 times the measured one.", "r²SCAN": -43.0, "HSE06": -43.0, "PBEsol": -45.0}], "agreement": {"margin": 2.0, "all methods": {"on_each_member's_sign": {"agree": 14, "disagree": 0}, "on_each_pair's_order": {"agree": 65, "disagree": 0, "too_close_to_tell": 26}}, "HSE06 against r²SCAN": {"on_each_member's_sign": {"agree": 14, "disagree": 0}, "on_each_pair's_order": {"agree": 67, "disagree": 0, "too_close_to_tell": 24}, "mean_difference": 0.143, "mean_absolute_difference_as_percent_of_the_mean_size": 3.7, "mean_absolute_difference_in_changes_between_members_as_percent_of_their_mean_size": 21.8}, "PBEsol against r²SCAN": {"on_each_member's_sign": {"agree": 14, "disagree": 0}, "on_each_pair's_order": {"agree": 72, "disagree": 0, "too_close_to_tell": 19}, "mean_difference": -0.429, "mean_absolute_difference_as_percent_of_the_mean_size": 3.7, "mean_absolute_difference_in_changes_between_members_as_percent_of_their_mean_size": 18.8}}}]}